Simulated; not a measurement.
{"formula": "Ba5GeO4Br6", "space_group": "C2/c", "property": "Bader charges", "method": {"name": "r²SCAN+rVV10, with Bader's analysis of the density", "program": "our DFT code", "known_error": "In our tests on over 100 crystals, our DFT code's and VASP's mean charges of an element differed by 0.01 e in the median, and by about 0.3 e at most, in perchlorates, where our DFT code's match a calculation with all the electrons."}, "notes": ["A Bader charge is not an oxidation state: in a salt it's usually smaller, and in an alloy it also counts how the atoms share the space.", "Our own script averages the atoms' charges, and gives any maximum of the density on a bond between two like atoms of a non-metal or metalloid to those atoms.", "The remaining notes are on the crystal's structure and ground state.", "The gap in r²SCAN+rVV10 is typically 20 to 30% too narrow, by our tests."], "values": {"mean_charges_e": {"Ba": 1.58, "Ge": 2.34, "O": -1.38, "Br": -0.79}, "mean_basin_volumes_Å3": {"Ba": 26.2, "Ge": 8.3, "O": 17.1, "Br": 37.9}}, "structure": {"cell": {"a": 9.713, "b": 15.17, "c": 12.21, "beta": 104.86}, "sites": [["Ba", "4e", 0, 0.7075, 0.25], ["Ba", "8f", 0.0523, 0.1244, 0.4855], ["Ba", "8f", 0.1569, 0.423, 0.1339], ["Ge", "4e", 0, 0.9264, 0.25], ["O", "8f", 0.083, 0.0178, 0.8754], ["O", "8f", 0.1266, 0.145, 0.7144], ["Br", "4c", 0.25, 0.25, 0], ["Br", "4e", 0, 0.2552, 0.25], ["Br", "8f", 0.1322, 0.3503, 0.5502], ["Br", "8f", 0.1867, 0.4686, 0.8655]], "relaxed_in": "r²SCAN+rVV10", "starting_structure": "a calculated one from the Open Quantum Materials Database"}, "ground_state": {"method": "r²SCAN+rVV10", "program": "our DFT code", "energy_above_hull_meV_per_atom": 0, "magnetic_order": "none"}, "run_times": {"this_property": ["Our DFT code, r²SCAN+rVV10 single point with Bader charges (32 atoms, 45 k-points): 36 s on 16 vCPUs (Intel Xeon)."]}}